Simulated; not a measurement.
{"fragment": "flake-C13", "formula": "C13", "abbreviations": {"flake-C13": "three fused rings of six bare carbon atoms, around one that they share, C13"}, "face": "Ir(111)", "about": "Part of a survey of atoms and small clusters of C, B, Si and P, some with N or O, which a precursor or co-reactant might leave in the thermal atomic layer deposition of Ir on itself. The slab was cut from the crystal at rev-vdW-DF2's lattice (a = 3.859 Å), and is 11.1 Å thick, with its lowest 67% of atoms held. In rev-vdW-DF2's tests of this slab with Cl, CO and an adatom, a finer k-mesh than the energies' moved an energy of adsorption by up to 0.02 eV (1.0%), a wider cell (where the site was the same) by 0.05 eV (2.3%), and more held layers by 0.06 eV (2.9%), where the percentages are of those energies' mean size.", "method": "Plane-wave PAW DFT. rev-vdW-DF2 made the structures and vibrations, from starts that learned potentials proposed, and r²SCAN+rVV10, optB88-vdW and RPBE are single points on those structures. optB88-vdW is close kin to rev-vdW-DF2, so their agreement shows little, and RPBE has no dispersion, so it binds large fragments too weakly. A star marks what is adsorbed. Each fragment is alone in its cell on a clean face, where a film that grows is crowded and rough. Energies are electronic, with no zero-point energy unless they say so. The slab is Ir150, with its lowest 100 atoms held, in a cell of 1.61 nm² by 27.5 Å, with a dipole correction. Its k-mesh is 2×2 shifted for structures and 3×3 shifted for energies, which are extrapolated from a Gaussian smearing of 0.2 eV. Each energy had a search for lower electronic states. rev-vdW-DF2's also tested for a magnet, and the other methods have spin only where it found one. Free molecules and solids were relaxed in rev-vdW-DF2 too, in cells and meshes of their own, and each method has one cutoff for them and the slab. Atoms count as bonded within 1.22 times the sum of their covalent radii plus 0.1 Å, and hollows of different stacking aren't told apart. Wavenumbers are with the slab held still, so by the reduced mass the stretch of a bond to one of its atoms is too low, by up to about half where that atom is much the lighter.", "search": "The learned potential PET-MAD relaxed 112 starts, which were made by docking it at random sites. It then tried 96 changes to the lowest. Another learned potential relaxed 144 more starts. DFT relaxed 2 of the proposed structures.", "known_errors": ["Against 9 binding energies of H, O and small molecules on Ru, Rh and Ir, derived from measurements, the mean absolute error was 0.33 eV (29% of the mean size) in rev-vdW-DF2, 0.49 (43%) in r²SCAN+rVV10, 0.33 (29%) in optB88-vdW and 0.29 (25%) in RPBE. In rev-vdW-DF2, all of them were too strong. RPBE's error is mostly that of NH₃ and two alkanes, which it binds too weakly or not at all. In rev-vdW-DF2, 7 differences between them of over 0.2 eV (0.61 on average) were 25% off, and 100% had the right sign. So rev-vdW-DF2 missed our pass mark (0.2 eV and 25%, with differences under 50% off and 85% right in sign). Trends between faces are barely tested. No measured case had a halogen, a precursor or a large ligand, or was on Mo or a compound.", "No measured case had B, Si, P, a bare cluster or a C–C scission, and the error in an energy of formation grows with each atom.", "A random 75 early fragments were searched again, about three times as hard and from another seed. In rev-vdW-DF2 that found a state over 0.1 eV lower (3% of a mean formation energy) in 6 of them, by at most 0.8 eV. The larger ones among them had had about 50 to 65 starts on PET-MAD, where later ones have 112."], "first_starts_that_became_something_else_on_PET-MAD": {"[C]1[C][C]2[C][C][C]3[C]4[C][C][C]([C]1)[C]2[C]34*": 2, "[C][C]1[C][C][C][C]2[C][C][C][C]([C])[C]12* + C*": 2, "[C][C]1[C][C]2[C][C][C][C]3[C][C]([C])[C]1[C]23*": 1, "[C][C]1[C]2[C]1[C]1[C][C][C][C][C]1([C])[C]2[C]*": 1, "others": 1}, "formation_energy_eV": {"reaction": "13 CH4(g) → flake-C13* + 26 H2(g)", "rev-vdW-DF2": 20.96, "r²SCAN+rVV10": 23.14, "optB88-vdW": 21.36, "RPBE": 25.42, "range": "4.46 eV, 20% of their mean size (2.18 eV without RPBE)", "signs": "agree"}, "formation_energy_per_atom_eV": {"rev-vdW-DF2": 1.61, "r²SCAN+rVV10": 1.78, "optB88-vdW": 1.64, "RPBE": 1.96}, "in_rev-vdW-DF2": {"bonded": "C to 2 Ir (×6); C to 1 Ir (×3)", "bonds_to_the_slab_Å": {"C1–Ir(s)": [2.07, 2.24], "C2–Ir(s)": [2.17, 2.21], "C4–Ir(s)": [1.99], "C5–Ir(s)": [2.07, 2.24], "C6–Ir(s)": [2.17, 2.21], "C8–Ir(s)": [1.99], "C9–Ir(s)": [2.07, 2.24], "C10–Ir(s)": [2.17, 2.21], "C12–Ir(s)": [1.99]}, "own_bonds_Å": {"C1–C2": 1.43, "C2–C3": 1.5, "C3–C4": 1.45, "C4–C5": 1.43, "C5–C6": 1.43, "C6–C7": 1.5, "C7–C8": 1.45, "C8–C9": 1.43, "C9–C10": 1.43, "C10–C11": 1.5, "C1–C12": 1.43, "C11–C12": 1.45, "C3–C13": 1.49, "C7–C13": 1.49, "C11–C13": 1.49}, "bader_charge_e": -1.61, "bader_charges_e": {"C1": -0.18, "C2": -0.19, "C3": -0.01, "C4": -0.15, "C5": -0.18, "C6": -0.19, "C7": -0.01, "C8": -0.15, "C9": -0.18, "C10": -0.19, "C11": -0.01, "C12": -0.15, "C13": -0.01}, "work_function_eV": {"clean": 5.75, "with_it": 5.5}, "d_band_centre_of_the_bonded_atoms_when_clean_eV": -2.13, "largest_move_of_a_slab_atom_Å": 0.3, "wavenumbers_cm-1": "182 182 282 290 348 349 418 419 420 469 500 500 531 532 537 576 576 599 623 623 670 689 784 785 792 915 916 1034 1035 1040 1081 1085 1087 1209 1210 1210 1270 1287 1287", "poses_and_their_eV_above_it_on_the_structures_mesh": [["C to 2 Ir (×6); C to 1 Ir (×3)", 0.0], ["C to 2 Ir (×3); C to 1 Ir (×7)", 1.85]], "structure_Å": "C1 0.00 0.00 1.64; C2 -0.88 -1.12 1.79; C3 -2.28 -0.79 2.24; C4 -3.25 -1.75 1.75; C5 -4.66 -1.54 1.65; C6 -5.18 -0.21 1.79; C7 -4.20 0.83 2.24; C8 -4.55 2.15 1.75; C9 -3.66 3.27 1.64; C10 -2.25 3.06 1.79; C11 -1.83 1.69 2.24; C12 -0.51 1.33 1.75; C13 -2.77 0.58 2.54; Ir(s) -1.39 -0.20 -0.11; Ir(s) 1.40 -0.23 0.14; Ir(s) -0.11 -2.55 0.29; Ir(s) -2.78 -2.70 0.07; Ir(s) -5.56 -2.63 0.14; Ir(s) -4.13 -0.24 -0.11; Ir(s) -6.82 -0.16 0.29; Ir(s) -5.60 2.21 0.07; Ir(s) -2.79 2.16 -0.11; Ir(s) -4.16 4.60 0.14; Ir(s) -1.39 4.45 0.29; Ir(s) 0.06 2.21 0.07"}, "run_times": ["a search for a fragment's poses with the learned potential PET-MAD (163 atoms): 2,337 s on 16 vCPUs (Intel Xeon).", "relaxations with a learned potential, and not DFT (163 atoms): 25 s on one shared H100.", "rev-vdW-DF2 relaxation of a slab, 3 runs (150 to 163 atoms): 177 to 407 s each on 16 vCPUs (AMD EPYC, Intel Xeon).", "a run of the DFT code that needed more memory, 2 runs (150 to 163 atoms): 220 to 240 s each on 16 vCPUs (AMD EPYC).", "rev-vdW-DF2 single point on a slab, with a search for lower electronic states, 2 runs (150 to 163 atoms): 639 to 784 s each on 32 vCPUs (AMD EPYC, Intel Xeon).", "r²SCAN+rVV10 single point on a slab, with a search for lower electronic states, 2 runs (150 to 163 atoms): 447 to 1,578 s each on 16 vCPUs (AMD EPYC, Intel Xeon).", "optB88-vdW single point on a slab, with a search for lower electronic states, 2 runs (150 to 163 atoms): 182 to 232 s each on 16 vCPUs (AMD EPYC).", "RPBE single point on a slab, with a search for lower electronic states, 2 runs (150 to 163 atoms): 120 to 182 s each on 16 vCPUs (AMD EPYC).", "rev-vdW-DF2 single point on a slab, with a search for lower electronic states (150 atoms): 62 s on 16 vCPUs (AMD EPYC).", "rev-vdW-DF2 force constants of an adsorbate by finite differences in the DFT code, 3 runs (163 atoms): 1,210 to 2,037 s each on 16 vCPUs (AMD EPYC, Intel Xeon)."]}